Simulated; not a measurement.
{"formula": "Cs2RbRuCl6", "space_group": "Fm-3m", "property": "a calculation that gave no result", "of": {"calculation": "a calculation of field gradients", "settings": {"element": "Cl", "spin_orbit": false}}, "method": {"name": "a calculation of field gradients, for the crystal as relaxed in r²SCAN+rVV10", "program": "dft"}, "notes": ["The remaining notes are on the crystal's structure and ground state.", "Without a U, the gap in r²SCAN+rVV10 of a compound with moments on an open d shell can be several times too narrow.", "r²SCAN+rVV10 can choose the wrong magnetic order, or give one to a crystal that really has none."], "caution": "The crystal's structure or ground state is in some doubt; see the notes after the results.", "structure": {"cell": {"a": 10.765}, "sites": [["Cs", "8c", 0.25, 0.25, 0.25], ["Rb", "4a", 0, 0, 0], ["Ru", "4b", 0.5, 0.5, 0.5], ["Cl", "24e", 0.2805, 0, 0]], "relaxed_in": "r²SCAN+rVV10", "starting_structure": "a calculated one from the Alexandria database"}, "ground_state": {"method": "r²SCAN+rVV10", "program": "dft", "energy_above_hull_meV_per_atom": 27, "magnetic_order": "ferromagnetic", "kind_of_order_is_decided_in_this_method": false}, "notes_on_the_results": {"notes": ["The electrons settled in another state when they were calculated again.", "The remaining notes are on the crystal's structure and ground state.", "The magnetic order is undecided, since the lowest states are too close to rank with confidence.", "The gap depends on the order: in r²SCAN+rVV10 and on the same k-points, another state, with opposed spins and no net moment, has a gap that is 0.09 eV wider.", "A distortion to a lower symmetry strains the crystal by up to 0.2% and shifts atoms by up to 0.01 Å, which is averaged out in the structure that is given.", "The ground state leaves out spin–orbit coupling, which is strong on Ru, and can change or remove the moments, and with them the order and any gap."]}, "run_times": {"this_calculation": ["r²SCAN+rVV10 single point with electric field gradients, 2 runs (40 atoms, 64 k-points, spin-polarised): 6.0 to 7.5 min each on 16 vCPUs (Intel Xeon)."]}}